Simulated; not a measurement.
{"formula": "Pa2MoO6", "space_group": "I4/mmm", "property": "spin–orbit splittings at the band edges", "method": {"name": "r²SCAN with spin–orbit coupling", "program": "dft", "known_error": "In our tests on 11 semiconductors with no atom heavier than tellurium, r²SCAN's split-off energies were typically 5% under the measured ones (in Carrier and Wei, arXiv:cond-mat/0403409), while its gaps are usually too narrow, and its spin splittings have had only one test against measurement (Sakano et al., arXiv:1205.3005)."}, "notes": ["The bands, and so the gap, were made self-consistent with spin–orbit coupling, with no atom moved.", "The crystal has an inversion, which with time reversal keeps every level twofold, so no band's spins are split.", "Coordinates of k are in the reciprocal axes of the conventional cell.", "The remaining notes are on the crystal's structure and ground state.", "Few compounds of Pa have been made, so a missing competing phase is likelier than usual.", "The ground state's two gaps alone don't show whether spin–orbit coupling has inverted the bands.", "Where empty 5f levels set the gap, that in r²SCAN can be far narrower than a hybrid functional's, and we haven't tested it against measurement."], "structure": {"cell": {"a": 3.783, "c": 15.338}, "sites": [["Pa", "4e", 0, 0, 0.3435], ["Mo", "2a", 0, 0, 0], ["O", "4d", 0, 0.5, 0.25], ["O", "8g", 0, 0.5, 0.079]], "relaxed_in": "r²SCAN", "starting_structure": "a calculated one from the Alexandria database"}, "values": {"r²SCAN_gap_without_the_coupling_eV": 0.13, "r²SCAN_gap_with_the_coupling_eV": 0.16, "valence_top_at": "zone-boundary point k = (0.5, 0, 0.5)", "conduction_bottom_at": "near k = (0.28, 0.27, 0.03)", "valence_spin_splitting_meV": 0, "valence_spin_splitting_coefficient_α_eV_Å": 0, "conduction_spin_splitting_meV": 0, "conduction_spin_splitting_coefficient_α_eV_Å": 0}, "ground_state": {"method": "r²SCAN", "program": "dft", "energy_above_hull_meV_per_atom": 169, "magnetic_order": "none"}, "notes_on_the_results": {"notes": ["Without the coupling, neither edge is a threefold level that lies clear of the other bands, so no split-off energy is given."]}, "run_times": {"this_property": ["r²SCAN+SOC single point with band energies (9 atoms, 147 k-points, with a search for the band edges over many further k-points): 5 s on 16 vCPUs (AMD EPYC)."]}}